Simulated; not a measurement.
{"formula": "CaYPd8B2", "space_group": "P6/mmm", "property": "optical response and colour of a metal", "method": {"name": "r²SCAN", "program": "dft", "known_error": "In our tests on 21 metals, its reflectance near 633 nm missed the measured one by 4 percentage points in the median, but by 19 to 28 in copper, TiN and AuAl₂, and in an earlier test by 38 in VN."}, "notes": ["The spectrum is that of independent particles, without local fields or spin–orbit coupling. The free electrons' damping isn't calculated, but taken as 0.1 eV. The transitions between bands are smeared by 0.1 eV, and their lifetimes, which would smooth peaks and dips, are left out.", "A reflectance is a flat surface's at normal incidence, and the colour is that of its mirror reflection in daylight. They and ε are means over polarisations. The film is free-standing and has that mean ε, and the sunlight is AM1.5G. The sphere is far smaller than the wavelength, and a value for a range is a mean over photon energy.", "The lowest plasmon is taken as the first energy at which ε₁ rises through zero with an ε₂ under 2, or under 5 if that zero is sharp."], "structure": {"cell": {"a": 5.41, "c": 7.517}, "sites": [["Ca", "1a", 0, 0, 0], ["Y", "1b", 0, 0, 0.5], ["Pd", "2d", "1/3", "2/3", 0.5], ["Pd", "6i", 0.5, 0, 0.1959], ["B", "2c", "1/3", "2/3", 0]], "relaxed_in": "r²SCAN", "starting_structure": "a calculated one, made by putting other elements into a structure from the Materials Project or the Crystallography Open Database and relaxing it with the learned potential PET-OMat"}, "values": {"unscreened_plasma_energy_of_free_electrons_eV": 4.11, "least_unscreened_plasma_energy_over_polarisations_eV": 3.3, "polarisation_of_plasmon_and_onset": "along c", "lowest_plasmon_eV": null, "interband_onset_eV": null, "reflectance_percent": {"450 nm": 54, "550 nm": 57, "633 nm": 62, "650 nm": 62}, "permittivity_at_633_nm": {"ε1": -7.4, "ε2": 20}, "interband_ε2": {"0.5 eV": 42, "0.75 eV": 39, "1 eV": 37, "1.25 eV": 32, "1.5 eV": 28, "2 eV": 19, "3 eV": 11, "5 eV": 5.5}, "plasmonic_quality_−ε1/ε2_at_633_nm": 0.36, "colour_CIELAB": {"L*": 81, "a*": 1, "b*": 3, "C*": 4}, "sunlight_absorbed_by_an_opaque_piece_percent": 39, "daylight_through_a_10_nm_film_percent": 26, "width_of_hyperbolic_range_eV": 0.0, "absorption_of_a_small_sphere_in_water_um2_per_um3": {"400 to 700 nm": 18, "700 to 1350 nm": 4.6}, "mean_interband_ε2_from_800_to_2500_nm": 34}, "ground_state": {"method": "r²SCAN", "program": "dft", "energy_above_hull_meV_per_atom": 43, "magnetic_order": "none"}, "notes_on_the_results": {"notes": ["The free electrons' plasma energy is 4.11 eV (3.3 across c and 5.4 along c). The plasmon is given for light polarised along c, where the crystal conducts best. That polarisation's ε₁ first rises through zero at 1.45 eV, but with an ε₂ of 24 that is too damped to count as a plasmon. That polarisation has no plasmon up to 24 eV.", "For light polarised along c, the ε₂ of the transitions between bands is already over 1 at 0.3 eV, the lowest energy that is looked at, so no onset is given.", "At 633 nm, by axis, ε is −3.0 + 20i across c and −16 + 20i along c. Depending on the polarisation, it reflects 57% across c and 72% along c, a contrast of 15 points.", "The absorption of a small sphere of it in water has no strong, clear peak between 0.5 and 5 eV, but rises to 87 μm² per μm³ by 5 eV. The sphere's plasmon needs ε₁ near −3.5 and a small ε₂.", "From 0.49 eV to 1.29 eV, ε₁ is negative for one polarisation and positive for another, and that is the widest of several such stretches. But to count as hyperbolic it has to be larger in size than ε₂ in both, and no such range is 0.05 eV wide. Within that stretch it comes nearest at 0.68 eV, where ε is 18 + 41i across c and −62 + 39i along c."]}, "run_times": {"this_property": ["r²SCAN single point with independent-particle optics (12 atoms, 384 k-points, 195 bands, k·p interpolation between the k-points): 2.9 min on 4 vCPUs (AMD EPYC)."]}}